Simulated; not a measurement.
{"formula": "Ta2MoS6", "space_group": "Cm", "property": "a calculation that gave no result", "of": {"calculation": "a calculation of field gradients", "settings": {"element": "S", "spin_orbit": false}}, "method": {"name": "a calculation of field gradients, for the crystal as relaxed in r²SCAN+rVV10", "program": "dft"}, "caution": "The crystal's structure or ground state is in some doubt; see the notes after the results.", "structure": {"cell": {"a": 5.684, "b": 9.848, "c": 6.395, "beta": 107.27}, "sites": [["Ta", "4b", 0, 0.1666, 0], ["Mo", "2a", 0.5004, 0, -0.0001], ["S", "2a", 0.0867, 0, 0.7462], ["S", "2a", 0.2558, 0, 0.2531], ["S", "4b", 0.0797, 0.3354, 0.7461], ["S", "4b", 0.2492, 0.3354, 0.2532]], "relaxed_in": "r²SCAN+rVV10", "starting_structure": "a calculated one from the Materials Project"}, "ground_state": {"method": "r²SCAN+rVV10", "program": "dft", "energy_above_hull_meV_per_atom": 15, "magnetic_order": "antiferromagnetic"}, "notes_on_the_results": {"notes": ["The electrons settled in another state when they were calculated again.", "The remaining notes are on the crystal's structure and ground state.", "Only some starts reach its moments, and DFT often gives such a metal moments that the real one lacks, so this one's may not be real."]}, "run_times": {"this_calculation": ["r²SCAN+rVV10 single point with electric field gradients, 3 runs (18 atoms, spin-polarised): from 6.0 min (280 k-points) to 11 min (594 k-points) on 16 vCPUs (AMD EPYC), summing to 23 min."]}}